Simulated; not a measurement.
{"formula": "Ti6Sb2S", "space_group": "P-62m", "property": "relaxed structure and formation energy", "method": {"name": "r²SCAN", "program": "dft", "known_error": "On compounds other than oxides and halides in our tests, it missed measured formation enthalpies by 0.06 eV per atom and volumes by 1.6% on average. Its competing phases and elements may have used any of our builds. Put on one zero, their energies agreed within 0.13 meV per atom in nine of ten, but about one magnetic run in fifty ended in another state."}, "notes": ["A learned potential took the relaxation's first steps, and DFT finished it. No distortion of lower symmetry was looked for, except any that an order of spins or orbitals brings, so the crystal may be unstable against one.", "The values with spin–orbit coupling rest on a further run, with no atom moved and the spins started along c. All the others leave it out.", "The hull is built from a list of measured and predicted phases of these elements, in the same method. Most of those were relaxed by a learned potential and then loosely by DFT, which in a few left the potential's cell as it was.", "In our tests the cohesive energies of 22 transition metals missed by 0.4 eV per atom on average, and a compound carries its elements' errors in proportion.", "The states at the Fermi level are averaged over about 0.1 eV.", "A label such as Ti1 counts that element's sites, in the structure's order.", "Our list of phases has no other structure of this formula, so none was compared."], "caution": "Some of these results are doubtful; see the notes after them.", "structure": {"cell": {"a": 7.116, "c": 3.511}, "sites": [["Ti", "3f", 0.2383, 0, 0], ["Ti", "3g", 0.6322, 0, 0.5], ["Sb", "2c", "1/3", "2/3", 0], ["S", "1b", 0, 0, 0.5]], "relaxed_in": "r²SCAN", "before_relaxation": {"source": "a calculated one from the Alexandria database", "space_group": "P-62m", "cell": {"a": 7.196, "c": 3.458}, "sites": [["Ti", "3f", 0.2399, 0, 0], ["Ti", "3g", 0.6355, 0, 0.5], ["Sb", "2c", "1/3", "2/3", 0], ["S", "1b", 0, 0, 0.5]]}}, "values": {"formation_energy_eV_per_atom": -0.744, "energy_above_hull_meV_per_atom": 27, "cohesive_energy_eV_per_atom": 4.76, "band_gap_eV": 0.0, "states_at_fermi_level_per_eV_per_atom": 0.89, "unenhanced_sommerfeld_coefficient_mJ_per_K2_per_mol_of_atoms": 2.09, "density_g_per_cm3": 6.07, "volume_Å3_per_atom": 17.11, "magnetic_order": "ferromagnetic", "kind_of_order_is_decided_in_this_method": false, "net_moment_μB_per_formula_unit": 0.71, "formation_energy_with_spin_orbit_eV_per_atom": -0.743, "band_gap_with_spin_orbit_eV": 0.0, "dimensions_of_bonding": 3, "is_polar": false, "nearest_neighbours_Å": {"Ti–S": 2.44, "Ti–Sb": 2.77}, "neighbours": {"Ti1": "2 S at 2.44 Å (92° apart), 2 Sb at 2.77 Å and 8 Ti (4 at 2.89, 2 at 2.94 and 2 at 3.31 Å)", "Ti2": "1 S at 2.62 Å, 4 Sb at 2.86 Å and 6 Ti (4 at 2.89 and 2 at 3.31 Å)", "Sb": "9 Ti (3 at 2.77 and 6 at 2.86 Å)", "S": "9 Ti (6 at 2.44 and 3 at 2.62 Å) [STi₉ tricapped trigonal prism]"}, "shortest_distances_of_other_pairs_Å": {"Sb–Sb": 3.51}, "lowest_mixture_of_other_formulas": [{"formula": "Ti2Sb", "space_group": "Cmce", "share_of_atoms": 0.667, "formation_energy_eV_per_atom": -0.551, "structure_is_from": "our own calculations"}, {"formula": "Ti2S", "space_group": "Pnnm", "share_of_atoms": 0.333, "formation_energy_eV_per_atom": -1.209, "structure_is_from": "the Materials Project"}], "energy_above_that_mixture_meV_per_atom": 27}, "notes_on_the_results": {"notes": ["The formation energy is relative to ω-Ti (lower in r²SCAN than its usual form), rhombohedral Sb and orthorhombic S₈.", "The relaxed crystal is itself among the listed phases, one from Alexandria.", "The magnetic order is undecided, since the lowest states are too close to rank with confidence. DFT often gives a metal weak moments that the real one lacks, so this one's may not be real.", "Its states at the Fermi level have no value with spin–orbit coupling, since the ground state and the further runs with it and without it don't all have the same net moment, which may or may not be the coupling's doing."]}, "run_times": {"relaxation_and_ground_state": ["The learned potential PET-MAD, first guess at the structure, which DFT may not use (9 atoms): 16 s on 4 vCPUs (AMD EPYC).", "r²SCAN single point, 10 runs (9 atoms): from 12 s (250 k-points, light settings) to 49 s (686 k-points, spin-polarised) on 4 vCPUs (AMD EPYC), summing to 4.6 min.", "r²SCAN single point, 2 runs (18 atoms, spin-polarised, light settings): 15 s (5×5×5 k-mesh) and 22 s (180 k-points) on 16 vCPUs (AMD EPYC).", "r²SCAN relaxation, 2 runs (9 atoms, 297 k-points, spin-polarised, 6 steps): 19 to 24 s each on 16 vCPUs (AMD EPYC).", "r²SCAN single point with band energies (9 atoms, 686 k-points, bands at 140 k-points, spin-polarised): 25 s on 16 vCPUs (AMD EPYC).", "r²SCAN single point with density of states (9 atoms, 128 k-points, 1,024-point k-mesh for the density of states, spin-polarised): 12 s on 16 vCPUs (AMD EPYC).", "r²SCAN+SOC single point with density of states (9 atoms, 128 k-points, 1,024-point k-mesh for the density of states): 30 s on 16 vCPUs (AMD EPYC).", "Together these used 59 vCPU-minutes."]}}